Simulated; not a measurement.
{"formula": "TlPt2Se3", "space_group": "P-3m1", "property": "electric field gradients and quadrupole couplings", "method": {"name": "r²SCAN", "program": "dft", "known_error": "In our tests on 74 crystals, 83 quadrupole couplings of various elements lay typically 10% from the measured ones, and within 25% four times in five, though small ones can be far off."}, "notes": ["The gradients are for atoms at rest. Vzz is the tensor's principal value of largest size. A site's number counts its element's sites in the structure's order.", "Spin–orbit coupling is left out, which can move the gradients at and beside Tl and Pt. In our tests it moved some heavy elements' by next to nothing, and Bi's in Bi₂Se₃ by over half.", "We haven't compared a gradient at Tl with measurement, so the known error doesn't cover it."], "caution": "Some of these results are doubtful; see the notes after them.", "structure": {"cell": {"a": 7.465, "c": 6.019}, "sites": [["Tl", "2d", "1/3", "2/3", 0.3448], ["Pt", "1a", 0, 0, 0], ["Pt", "3e", 0.5, 0, 0], ["Se", "6i", 0.1695, 0.8305, 0.7916]], "relaxed_in": "r²SCAN", "starting_structure": "a calculated one from the Materials Project"}, "values": {"sites": {"Tl": {"Vzz_1e21_V_per_m2": -16.0, "asymmetry": 0.0}, "Pt1": {"Vzz_1e21_V_per_m2": null}, "Pt2": {"Vzz_1e21_V_per_m2": null}, "Se": {"Vzz_1e21_V_per_m2": -11.1, "asymmetry": 0.02, "Vzz_axis": "at 54° to its shortest bond (to Pt)"}}}, "ground_state": {"method": "r²SCAN", "program": "dft", "energy_above_hull_meV_per_atom": 0, "magnetic_order": "none"}, "notes_on_the_results": {"notes": ["In 10²¹ V/m², Vzz comes out as +8.13 (asymmetry 0.00) at Pt1 and +17.7 (asymmetry 0.38) at Pt2. That isn't given as a value, since it's what is left of large parts that cancel, on which our codes have disagreed.", "Among the atoms of Se, Vzz lies along 3 different directions.", "By Löwdin's projections, Se's p orbital along the axis of Vzz holds 1.53 electrons, and the two across it 1.41 each on average. These counts move charge from anions to cations, so they compare only between sites with like neighbours, and to about 0.03 electron. In our tests an imbalance of under 0.2 electron followed the gradient poorly.", "The remaining notes are on the crystal's structure and ground state.", "Without spin–orbit coupling, a narrow gap in r²SCAN of a compound of Sb, Te, Hg or Tl can be too wide as well as too narrow."]}, "run_times": {"this_property": ["r²SCAN single point with electric field gradients (12 atoms, 150 k-points): 15 s on 4 vCPUs (AMD EPYC).", "r²SCAN single point (12 atoms, 150 k-points): 23 s on 4 vCPUs (AMD EPYC).", "Together these used 2.5 vCPU-minutes."]}}